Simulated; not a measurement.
{"material": "amorphous Al₀.₆Mg₀.₄O₁.₁₁N₀.₁₂ on GaN", "family": "amorphous insulators on GaN and silicon carbide", "design": {"channel": "GaN", "host": "Al", "guest": "Mg", "share": 0.4, "nitrogen": 0.1}, "what": "one cell of amorphous Al₀.₆Mg₀.₄O₁.₁₁N₀.₁₂", "formula": "Al35Mg23N7O65", "method": "Quenched from the melt with the learned potential PET-MAD, which also gave the vibrations, and relaxed with its cell in r²SCAN (our DFT code). The gap with vibrations is from one snapshot, so its difference from the gap at rest is noisy. A gap is at Γ. It passes over one filled level for every 20 anions, and up to as many empty ones that are spread over fewer than ten atoms. The optical permittivity is from r²SCAN in VASP.", "check_against_measurements": {"summary": "Barriers for holes were compared with 18 photoemission values from three groups, mostly of simple oxides on GaN. A change of insulator within one group's values was 0.63 eV off, against 1.03 eV for predicting no change, but among the metal oxides alone it was hardly better than predicting no change. Barriers for electrons failed the same check (1.6 eV off, no better than no change), and oxynitrides, the interface's own dipole and the other properties are unchecked.", "properties": {"barrier for holes": {"bar": "missed, with an error in a change of 0.63 eV, where 0.5 was allowed and predicting no change gives 1.03", "least_change_taken_as_resolved": "0.65 eV"}}, "failed": {"barrier for electrons": "an error in a change of 1.63 eV, against a bar of 0.50 and 1.60 for predicting no change"}}, "known_limit": "Against 12 measured cases on GaN and SiC, ten of this method's conduction edges were within about 0.8 eV, as often high as low. MgO's was about 3 eV too low, and that of an oxide of Al and Ti 1.5 eV too high. So a change in the barrier for electrons between insulators was no better than predicting none.", "caveats": ["By our own rule, a cell is partly crystallised if its cations' strongest Bragg peak is over half a perfect crystal's. Glassy ones have 0.15 to 0.4 of it, and some lie between.", "The hybrid's gaps of these glasses can miss those of real films by about 2 eV either way. Silica's is 9.9 eV against a measured 8.9 (Afanas'ev and Stesmans, 2000), and MgO's barriers on GaN are 2.3 eV for holes and 0.1 for electrons, against a measured 1.2 and 2.8 (Supardan and colleagues, 2019)."], "quench_ps": 13.8, "partly_crystallised": false, "density_g_cm3": 2.773, "optical_permittivity_zz": 2.784, "gap_ev": {"r2scan": 3.381, "hse06": 4.286, "dielectric_dependent_pbe0": 5.969, "dielectric_dependent_pbe0_with_vibrations": 5.913}, "cations": {"Al": {"anions_around": 4.257, "median_bond_angstrom": 1.797}, "Mg": {"anions_around": 4.435, "median_bond_angstrom": 2.028}}, "largest_force_left_ev_angstrom": 0.013, "structure_from_learned_potential": {"lattice_angstrom": [[11.663, 0.0, 0.0], [0.0, 11.663, 0.0], [0.0, 0.0, 11.663]], "sites_fractional": [["Al", 0.9629, 0.5616, 0.9666], ["Mg", 0.2853, 0.5703, 0.4881], ["Al", 0.6275, 0.5804, 0.4492], ["O", 0.5076, 0.939, 0.4061], ["O", 0.1422, 0.0995, 0.2113], ["Mg", 0.8295, 0.275, 0.1779], ["Al", 0.0075, 0.3142, 0.0323], ["O", 0.3228, 0.4165, 0.5363], ["Al", 0.3641, 0.3777, 0.6736], ["Mg", 0.2914, 0.2869, 0.4336], ["O", 0.8392, 0.7923, 0.8736], ["Al", 0.2969, 0.0722, 0.2554], ["O", 0.0001, 0.0661, 0.3679], ["O", 0.6106, 0.487, 0.7877], ["Mg", 0.351, 0.876, 0.4309], ["O", 0.7407, 0.3969, 0.2559], ["Al", 0.4928, 0.7385, 0.9053], ["O", 0.2773, 0.8104, 0.8166], ["N", 0.801, 0.5312, 0.9731], ["O", 0.9235, 0.3109, 0.4031], ["O", 0.4262, 0.6075, 0.9463], ["N", 0.0794, 0.1905, 0.979], ["Mg", 0.0716, 0.242, 0.2975], ["Al", 0.0476, 0.8102, 0.0788], ["Mg", 0.8539, 0.5877, 0.5933], ["N", 0.9473, 0.5468, 0.3136], ["O", 0.0599, 0.8218, 0.9203], ["Al", 0.1227, 0.0411, 0.4525], ["O", 0.7762, 0.6817, 0.1697], ["Mg", 0.7456, 0.8476, 0.6967], ["O", 0.63, 0.7224, 0.3913], ["O", 0.0673, 0.9399, 0.5427], ["Al", 0.1783, 0.1005, 0.0545], ["O", 0.2093, 0.3397, 0.296], ["O", 0.1672, 0.5781, 0.8336], ["O", 0.3813, 0.7108, 0.4462], ["Al", 0.7213, 0.8599, 0.9387], ["O", 0.8642, 0.1481, 0.6014], ["O", 0.0334, 0.9696, 0.0797], ["O", 0.1603, 0.5805, 0.3865], ["O", 0.2453, 0.9947, 0.3844], ["O", 0.3998, 0.6901, 0.1803], ["Al", 0.8426, 0.4417, 0.3646], ["Mg", 0.9852, 0.0196, 0.6752], ["O", 0.6787, 0.1691, 0.1516], ["O", 0.3042, 0.6341, 0.6438], ["Mg", 0.0041, 0.3281, 0.5574], ["Al", 0.6431, 0.8711, 0.4095], ["Al", 0.817, 0.191, 0.7442], ["Mg", 0.1075, 0.4718, 0.2652], ["Al", 0.7812, 0.6486, 0.8584], ["Al", 0.5813, 0.2281, 0.0555], ["Mg", 0.6961, 0.0985, 0.5623], ["O", 0.5736, 0.5369, 0.116], ["O", 0.5042, 0.7249, 0.7494], ["Mg", 0.2976, 0.9605, 0.7347], ["O", 0.0019, 0.6545, 0.0793], ["Mg", 0.054, 0.4907, 0.744], ["O", 0.6226, 0.3304, 0.9392], ["O", 0.3774, 0.8705, 0.6029], ["Al", 0.2167, 0.6881, 0.7501], ["O", 0.919, 0.1107, 0.8226], ["O", 0.205, 0.7993, 0.0783], ["Al", 0.2063, 0.8614, 0.9359], ["Al", 0.0258, 0.5841, 0.451], ["O", 0.7174, 0.9271, 0.2884], ["O", 0.5345, 0.1107, 0.9689], ["N", 0.6609, 0.1664, 0.7409], ["Al", 0.5981, 0.6121, 0.7091], ["Al", 0.1833, 0.1895, 0.6498], ["O", 0.8554, 0.2839, 0.0106], ["Al", 0.4201, 0.5704, 0.0915], ["Al", 0.7734, 0.3823, 0.9336], ["N", 0.6474, 0.7181, 0.9502], ["O", 0.9401, 0.6168, 0.8223], ["O", 0.514, 0.3206, 0.1591], ["O", 0.2489, 0.0019, 0.9601], ["Mg", 0.5114, 0.9614, 0.5877], ["Mg", 0.524, 0.1103, 0.3789], ["O", 0.881, 0.1022, 0.1937], ["Mg", 0.8733, 0.1565, 0.4303], ["O", 0.0804, 0.2867, 0.7183], ["Al", 0.3496, 0.8181, 0.1211], ["Al", 0.4194, 0.7197, 0.6026], ["N", 0.1483, 0.0663, 0.7344], ["Mg", 0.4796, 0.6739, 0.321], ["Mg", 0.7963, 0.8458, 0.1733], ["Mg", 0.4038, 0.0235, 0.0306], ["O", 0.5416, 0.5128, 0.343], ["Al", 0.0684, 0.1669, 0.8284], ["O", 0.7555, 0.5095, 0.476], ["O", 0.088, 0.7472, 0.6947], ["Al", 0.0113, 0.8101, 0.5819], ["Al", 0.584, 0.0628, 0.8328], ["O", 0.9464, 0.709, 0.4987], ["Al", 0.008, 0.0178, 0.222], ["N", 0.9991, 0.4948, 0.5802], ["Al", 0.5956, 0.4302, 0.2277], ["O", 0.7778, 0.9484, 0.0432], ["O", 0.5418, 0.6075, 0.572], ["O", 0.1414, 0.1913, 0.5007], ["O", 0.4315, 0.8479, 0.9942], ["Al", 0.9207, 0.6602, 0.2138], ["O", 0.6579, 0.9324, 0.823], ["O", 0.342, 0.405, 0.8183], ["Al", 0.9771, 0.773, 0.8045], ["O", 0.3656, 0.9492, 0.1914], ["O", 0.713, 0.1274, 0.3869], ["O", 0.3279, 0.2248, 0.6438], ["O", 0.3168, 0.1544, 0.1093], ["O", 0.323, 0.456, 0.0845], ["Mg", 0.3405, 0.3086, 0.1819], ["O", 0.9996, 0.3365, 0.1794], ["O", 0.7952, 0.3405, 0.7848], ["O", 0.3808, 0.1795, 0.3298], ["Al", 0.7383, 0.0699, 0.2447], ["O", 0.456, 0.0483, 0.7456], ["O", 0.5308, 0.1236, 0.5409], ["Al", 0.4738, 0.1788, 0.6641], ["O", 0.9128, 0.8665, 0.6875], ["Mg", 0.2351, 0.4692, 0.9339], ["O", 0.7412, 0.6651, 0.7057], ["O", 0.0481, 0.4382, 0.9573], ["Al", 0.6361, 0.3295, 0.7689], ["Mg", 0.9049, 0.068, 0.005], ["O", 0.9614, 0.8166, 0.2137], ["Mg", 0.4818, 0.4567, 0.8934], ["Al", 0.6943, 0.6153, 0.063], ["O", 0.6778, 0.9191, 0.5571], ["O", 0.51, 0.3252, 0.6842]]}, "structure_after_r2scan": {"lattice_angstrom": [[11.678, 0.102, 0.08], [0.102, 11.498, -0.043], [0.08, -0.043, 11.779]], "sites_fractional": [["Al", 0.9634, 0.5628, 0.9667], ["Mg", 0.2841, 0.5706, 0.4881], ["Al", 0.6277, 0.5796, 0.4479], ["O", 0.506, 0.939, 0.4091], ["O", 0.1395, 0.0917, 0.2122], ["Mg", 0.8286, 0.2736, 0.1751], ["Al", 0.0062, 0.314, 0.0338], ["O", 0.3193, 0.4139, 0.5366], ["Al", 0.3606, 0.3787, 0.6737], ["Mg", 0.2852, 0.2868, 0.4319], ["O", 0.8432, 0.7903, 0.875], ["Al", 0.2945, 0.0717, 0.2546], ["O", 0.0008, 0.0613, 0.3696], ["O", 0.6116, 0.489, 0.788], ["Mg", 0.3509, 0.8763, 0.435], ["O", 0.742, 0.3983, 0.2551], ["Al", 0.4959, 0.738, 0.9058], ["O", 0.2788, 0.8075, 0.8147], ["N", 0.8026, 0.5319, 0.9738], ["O", 0.9242, 0.3097, 0.4013], ["O", 0.4301, 0.6069, 0.9487], ["N", 0.0773, 0.188, 0.9793], ["Mg", 0.0667, 0.2387, 0.2926], ["Al", 0.0485, 0.8121, 0.0741], ["Mg", 0.8542, 0.5855, 0.5908], ["N", 0.9486, 0.55, 0.3121], ["O", 0.0633, 0.8204, 0.9174], ["Al", 0.122, 0.0403, 0.4541], ["O", 0.7775, 0.687, 0.1684], ["Mg", 0.7477, 0.8481, 0.6922], ["O", 0.6297, 0.7214, 0.3883], ["O", 0.0711, 0.9381, 0.5452], ["Al", 0.1733, 0.0951, 0.0561], ["O", 0.2038, 0.3371, 0.2957], ["O", 0.1658, 0.5756, 0.832], ["O", 0.3822, 0.7087, 0.4485], ["Al", 0.724, 0.8622, 0.9356], ["O", 0.8647, 0.1489, 0.6006], ["O", 0.0361, 0.9717, 0.0766], ["O", 0.1613, 0.5839, 0.3858], ["O", 0.2463, 0.996, 0.3855], ["O", 0.3974, 0.6875, 0.1816], ["Al", 0.8447, 0.4423, 0.3605], ["Mg", 0.9886, 0.0196, 0.6777], ["O", 0.6797, 0.1715, 0.1518], ["O", 0.3084, 0.63, 0.6448], ["Mg", 0.0046, 0.3241, 0.5539], ["Al", 0.6424, 0.8713, 0.4078], ["Al", 0.8168, 0.1904, 0.743], ["Mg", 0.1087, 0.4742, 0.2636], ["Al", 0.7827, 0.6478, 0.8586], ["Al", 0.5822, 0.2293, 0.0556], ["Mg", 0.6945, 0.1015, 0.5627], ["O", 0.5758, 0.5401, 0.1202], ["O", 0.5047, 0.726, 0.7515], ["Mg", 0.299, 0.9616, 0.7384], ["O", 0.9989, 0.6598, 0.0785], ["Mg", 0.0563, 0.4889, 0.7373], ["O", 0.6227, 0.3312, 0.9393], ["O", 0.3778, 0.871, 0.6044], ["Al", 0.2184, 0.6848, 0.7499], ["O", 0.9196, 0.1119, 0.8208], ["O", 0.2055, 0.7967, 0.0756], ["Al", 0.2093, 0.8586, 0.9348], ["Al", 0.0254, 0.5856, 0.4485], ["O", 0.7114, 0.9298, 0.2857], ["O", 0.5354, 0.1114, 0.9696], ["N", 0.6606, 0.1672, 0.7397], ["Al", 0.6012, 0.6142, 0.7088], ["Al", 0.1836, 0.1905, 0.653], ["O", 0.855, 0.2822, 0.0094], ["Al", 0.421, 0.5672, 0.0913], ["Al", 0.7729, 0.3822, 0.9331], ["N", 0.6497, 0.7199, 0.9498], ["O", 0.9419, 0.612, 0.8218], ["O", 0.5126, 0.3232, 0.1588], ["O", 0.2502, 0.0005, 0.9593], ["Mg", 0.5118, 0.9609, 0.5883], ["Mg", 0.519, 0.1112, 0.3831], ["O", 0.88, 0.0983, 0.1998], ["Mg", 0.8729, 0.1547, 0.43], ["O", 0.0804, 0.2912, 0.7218], ["Al", 0.3487, 0.8165, 0.1206], ["Al", 0.421, 0.7183, 0.6033], ["N", 0.1488, 0.066, 0.7356], ["Mg", 0.4795, 0.6739, 0.3199], ["Mg", 0.794, 0.853, 0.1677], ["Mg", 0.4028, 0.0243, 0.03], ["O", 0.5408, 0.5103, 0.3458], ["Al", 0.0681, 0.1681, 0.8297], ["O", 0.7572, 0.5089, 0.4736], ["O", 0.0894, 0.7425, 0.6931], ["Al", 0.0126, 0.8087, 0.5834], ["Al", 0.5847, 0.0635, 0.8326], ["O", 0.9444, 0.7112, 0.4997], ["Al", 0.0055, 0.006, 0.2244], ["N", 0.002, 0.4934, 0.5752], ["Al", 0.5963, 0.4303, 0.2285], ["O", 0.7805, 0.9522, 0.0376], ["O", 0.5466, 0.6105, 0.5732], ["O", 0.1393, 0.1914, 0.5061], ["O", 0.4302, 0.8468, 0.9944], ["Al", 0.9205, 0.6654, 0.2144], ["O", 0.6619, 0.9325, 0.8195], ["O", 0.3378, 0.4054, 0.8181], ["Al", 0.9795, 0.7703, 0.8045], ["O", 0.3654, 0.9479, 0.1908], ["O", 0.7115, 0.1316, 0.3897], ["O", 0.3275, 0.2239, 0.6492], ["O", 0.3109, 0.1538, 0.1105], ["O", 0.3201, 0.4562, 0.084], ["Mg", 0.3383, 0.3079, 0.1821], ["O", 0.9944, 0.3342, 0.1791], ["O", 0.7949, 0.341, 0.785], ["O", 0.3782, 0.1799, 0.328], ["Al", 0.736, 0.0748, 0.249], ["O", 0.4578, 0.0481, 0.7481], ["O", 0.5289, 0.1254, 0.5433], ["Al", 0.4742, 0.18, 0.6684], ["O", 0.9144, 0.8665, 0.6896], ["Mg", 0.2296, 0.4662, 0.9357], ["O", 0.7441, 0.6649, 0.7067], ["O", 0.0522, 0.4397, 0.9666], ["Al", 0.6364, 0.3309, 0.7688], ["Mg", 0.9081, 0.071, 0.0035], ["O", 0.9621, 0.8283, 0.2138], ["Mg", 0.4775, 0.456, 0.8867], ["Al", 0.6953, 0.6182, 0.064], ["O", 0.6792, 0.9184, 0.5537], ["O", 0.5083, 0.3284, 0.6881]]}, "run_times": ["r²SCAN and HSE06 on the channel's crystal in our DFT code (4 atoms): 11 s on 16 vCPUs (Intel Xeon).", "melt, quench and vibrations of the glass with PET-MAD, 6 runs (130 atoms): 2,244 to 2,586 s each on 4 vCPUs (AMD EPYC).", "r²SCAN relaxation of the glass in our DFT code, 6 runs (130 atoms): 217 to 1,119 s each on 16 vCPUs (Intel Xeon).", "levels of the glass in our DFT code, once with HSE06 and twice with dielectric-dependent PBE0, 6 runs (130 atoms): 269 to 366 s each on 16 vCPUs (Intel Xeon).", "melt and quench of the insulator on the channel with PET-MAD, 10 runs (311 atoms): 1,454 to 2,115 s each on 16 vCPUs (AMD EPYC).", "r²SCAN relaxation of the stack in our DFT code, 10 runs (401 atoms): 315 to 1,125 s each on 16 vCPUs (Intel Xeon)."]}